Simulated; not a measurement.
{"formula": "TiPdBi", "space_group": "I4/mmm", "property": "Bader charges", "method": {"name": "r²SCAN, with Bader's analysis of the density", "program": "our DFT code", "known_error": "In our tests on over 100 crystals, our DFT code's and VASP's mean charges of an element differed by 0.01 e in the median, and by about 0.3 e at most, in perchlorates, where our DFT code's match a calculation with all the electrons."}, "notes": ["A Bader charge is not an oxidation state: in a salt it's usually smaller, and in an alloy it also counts how the atoms share the space.", "Our own script averages the atoms' charges, and gives any maximum of the density on a bond between two like atoms of a non-metal or metalloid to those atoms.", "Electrons between the atoms, as in an electride, count as an atom's unless the density has a maximum there.", "The values leave out spin–orbit coupling.", "The remaining notes are on the crystal's structure and ground state.", "r²SCAN can give a metal moments that are too large, or that the real one lacks, and can choose the wrong order."], "structure": {"cell": {"a": 4.149, "c": 14.116}, "sites": [["Ti", "4c", 0, 0.5, 0], ["Pd", "4e", 0, 0, 0.1293], ["Bi", "4e", 0, 0, 0.3416]], "relaxed_in": "r²SCAN", "starting_structure": "a calculated one from the Alexandria database"}, "values": {"mean_charges_e": {"Ti": 1.19, "Pd": -0.95, "Bi": -0.24}, "mean_basin_volumes_Å3": {"Ti": 11.7, "Pd": 21.4, "Bi": 27.7}}, "ground_state": {"method": "r²SCAN", "program": "our DFT code", "energy_above_hull_meV_per_atom": 5, "magnetic_order": "ferromagnetic"}, "run_times": {"this_property": ["Our DFT code, r²SCAN single point with Bader charges (6 atoms, 1,152 k-points, spin-polarised): 73 s on 4 vCPUs (AMD EPYC)."]}}